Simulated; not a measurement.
{"title": "On β-ZrF₄(100), HBr hands one Br to one Zr atom, and leaves with one of the surface's halogen atoms", "sort": "barrier of a ligand exchange", "process": "A model of a step in thermal atomic layer etching. Materials and reagents are varied systematically, so this pair needn't be a known or workable etch.", "equation": "F* + HBr → Br* + HF", "notation": "A star marks what is bound to the surface. Each gas is the one written molecule, though some would condense or form dimers, as those of Al and Ga do strongly.", "surface": "β-ZrF₄(100). The reacting atom is one of the top Zr atoms, chosen for its low coordination. It starts with 6 F as neighbours, of which 1 F is terminal. Only paths that hand the ligand to that atom were searched.", "series": [{"series": "On fluorides and fluorinated surfaces, HBr hands one Br to a metal atom, and leaves with one of the surface's halogen atoms", "what_changes": "the surface", "here": "β-ZrF₄(100)"}, {"series": "On surfaces of ZrF₄, HBr hands one Br to a metal atom, and leaves with one of the surface's halogen atoms", "what_changes": "the face or the site", "here": "β-ZrF₄(100)"}, {"series": "On β-ZrF₄(100), a reagent hands one Br to one Zr atom, and leaves with one of the surface's halogen atoms", "what_changes": "the reagent", "here": "HBr"}, {"series": "On β-ZrF₄(100), HL hands one L to one Zr atom, and leaves with one of the surface's halogen atoms", "what_changes": "the ligand L", "here": "Br"}], "method": {"slab": "The slab was cut from the crystal, at r²SCAN+rVV10's lattice, as a stoichiometric and nonpolar one whose ending the learned potential PET-MAD chose. Both its sides were relaxed in r²SCAN+rVV10 before its lowest atoms were held. For this record DFT relaxed all but the 54 held atoms of the slab's 160 (Zr₃₂F₁₂₈), in a periodic cell of 12.59 by 12.59 Å at 75° (1.54 nm²) that is 27.5 Å high.", "dft": "Plane-wave PAW DFT, with a cutoff of 570 eV (around which the plane waves fade out), the Γ point alone, Gaussian smearing of 0.02 eV and a dipole correction. Each gas is one molecule in a box, at the same cutoff. Structures were converged on r²SCAN+rVV10's own forces, to 0.03 eV/Å unless a doubt says otherwise, by our optimiser, in which a learned potential only chooses the next point. Each energy is then a single point with a search for lower electronic states, magnetic ones included. The values in HSE06-D3(BJ), rev-vdW-DF2, RPBE and ωB97M-V are such single points on r²SCAN+rVV10's structures, and not those methods' own minima or saddles. RPBE has no dispersion term, so can put a state that dispersion binds, as it does a large adsorbed molecule, far too high.", "search": "Paths were searched with the potential PET-MAD (PET-MAD-S 1.6, learned from r²SCAN without spin), with D3(BJ) added. From 15 choices of reacting atoms it relaxed 221 poses with the bonds half made, tried to climb from 37 of them to saddles, and drove the bonds from 20 other starts, and found 46 paths, repeats included. The choices were of these sorts: H goes to a terminal F of the same Zr atom; H goes to a terminal F that isn't bonded to that Zr atom; H goes to a bridging F of the same Zr atom; H goes to a bridging F that isn't bonded to that Zr atom. 3 of the lowest paths were then tried in DFT. The record gives one that runs downhill from the gas if there is one, and otherwise the lowest, preferring those without side reactions. Each saddle has a negative curvature in DFT, and was followed down on both sides. A lower path, or another reaction altogether, may exist. Any barrier between the gas and the path's start wasn't searched for in DFT. Where a path's products lie above its saddle, it was ranked mostly by their energy in the potential. The potential also searched for deeper bound states, from about 30 starts in which the ligand had already passed.", "zero_point_terms": "They are harmonic, from the vibrations of 9 atoms at and around the reacting bonds, with all the others held.", "warnings": "The optimiser's points go through the program's interface for dynamics, which can warn of a trajectory's energy whenever the search jumps to an unrelated structure. A real change of electronic state at a given structure shows against its single point, and is then listed as a doubt."}, "known_errors": ["This sort missed our check against the temperatures at which chlorosilanes begin to exchange Cl for F on fluoride powders, which tests only an order. Over 14 cases, the path's highest point over the free reagent in r²SCAN+rVV10 put 16 of 22 like pairs (73%) in the measured order, where the mark was 75% and chance gives 50%. No other reagent or sort of surface was tested. Si(CH₃)₄, which doesn't react, lay above SiCl₄ on 5 of the 5 fluorides that have both values, where the mark was 5 of 6. No single step's measured barrier was found.", "A search with twice the effort and another seed led DFT to a highest saddle or a product over 0.1 eV lower in 8 of 28 repeated cases (by up to 1.19 eV), and to another sort of outcome in 3. On bare oxides alone, it found a lower one in 4 of 7. A finer k-mesh changed 14 cases' energies by 0.003 eV on average (0.4% of their mean size), and by at most 0.01.", "Molecules and crystals passed our check of the changes between like cases, against measured or tabulated enthalpies, which include the vibrations that these energies lack. r²SCAN+rVV10's mean errors, with their shares of the enthalpies' mean size, were 0.17 eV (5%) for 19 sublimations of halides, 0.10 eV (9%) for 13 gaseous dimers and adducts, 0.31 eV (33%) for 9 gas reactions that each exchange two to four F for Cl (half of it from InF₃ alone) and 0.33 eV (35%) for 4 reactions that form gaseous acetylacetonates. In the first two groups its values mostly lie above the enthalpies. On r²SCAN+rVV10's structures the four shares were 4, 8, 50 and 52% in HSE06-D3(BJ); 11, 10, 39 and 46% in rev-vdW-DF2; 43, 42, 41 and 53% in RPBE; 4, 5, 35 and 24% in ωB97M-V.", "Energies are electronic ones, extrapolated to no smearing, with no zero-point, thermal or entropy terms and no spin–orbit coupling. They hold for this slab and coverage, and the slab's size wasn't varied for this case."], "doubts": ["Some of these results are doubtful; see the notes after them."], "reacting_bonds": {"site_and_mechanism": "H goes to a terminal F of the same Zr atom", "bonds_to_form": ["Br162–Zr25", "H161–F143"], "bonds_to_break": ["H161–Br162"], "bonds_free_to_break_or_stay": ["F143–Zr25"]}, "outcome": "One saddle was found on the path. This path's largest rise is from the adsorbed complex to the products apart. Off this path, a larger rise is the leaving molecule's desorption (with any later settling of the surface), after the exchange, from the most strongly bound state that a separate search found.", "values": [{"quantity": "barrier", "definition": "The energy of the saddle less that of the adsorbed complex. The path itself starts 0.03 eV above the latter, and no barrier between those two was calculated.", "eV": {"r²SCAN+rVV10": 0.58, "HSE06-D3(BJ)": 0.61, "rev-vdW-DF2": 0.53, "RPBE": 0.31, "ωB97M-V": 0.69}, "agreement": "The slab's 4 methods with dispersion span 0.16 eV, or 28% of r²SCAN+rVV10's value.", "zero_point_term_to_add_eV": {"r²SCAN+rVV10": -0.05}}, {"quantity": "saddle's energy from the gas", "definition": "The energy of the saddle less that of the reactants apart. It's negative where the saddle lies below the gas's level.", "eV": {"r²SCAN+rVV10": -0.06, "HSE06-D3(BJ)": 0.04, "rev-vdW-DF2": 0.07, "RPBE": 0.57, "ωB97M-V": 0.12}, "agreement": "The slab's 4 methods with dispersion disagree on the sign, and span 0.18 eV. RPBE, without dispersion, has the opposite sign to r²SCAN+rVV10.", "zero_point_term_to_add_eV": {"r²SCAN+rVV10": 0.01}}, {"quantity": "reverse barrier", "definition": "The energy of the saddle less that of the path's end.", "eV": {"r²SCAN+rVV10": 0.24, "HSE06-D3(BJ)": 0.28, "rev-vdW-DF2": 0.16, "RPBE": 0.11, "ωB97M-V": 0.31}, "agreement": "The slab's 4 methods with dispersion span 0.15 eV, or 62% of r²SCAN+rVV10's value.", "zero_point_term_to_add_eV": {"r²SCAN+rVV10": -0.11}}, {"quantity": "largest rise", "definition": "Each method's own largest rise from one state to a later one, between the reactants and the products, among the path's states that it calculated. In r²SCAN+rVV10 it's from the adsorbed complex to the products apart.", "eV": {"r²SCAN+rVV10": 0.88, "HSE06-D3(BJ)": 0.7, "rev-vdW-DF2": 0.73, "RPBE": 0.57, "ωB97M-V": 0.85}, "agreement": "The slab's 4 methods with dispersion span 0.18 eV, or 20% of r²SCAN+rVV10's value.", "zero_point_term_to_add_eV": {"r²SCAN+rVV10": -0.01}}, {"quantity": "adsorption energy", "definition": "The energy of the adsorbed complex less that of the reactants apart. It's negative where the gas binds, before it reacts. Only places near the reacting sites were searched.", "eV": {"r²SCAN+rVV10": -0.64, "HSE06-D3(BJ)": -0.56, "rev-vdW-DF2": -0.46, "RPBE": 0.25, "ωB97M-V": -0.58}, "agreement": "The slab's 4 methods with dispersion agree on the sign, and span 0.18 eV, or 28% of r²SCAN+rVV10's value. RPBE, without dispersion, has the opposite sign to r²SCAN+rVV10.", "zero_point_term_to_add_eV": {"r²SCAN+rVV10": 0.06}}, {"quantity": "reaction energy", "definition": "The energy of the products apart less that of the reactants apart. It's negative where the step releases energy. The surface after was relaxed from this path's end, and may not be in its lowest form.", "eV": {"r²SCAN+rVV10": 0.24, "HSE06-D3(BJ)": 0.14, "rev-vdW-DF2": 0.28, "RPBE": 0.42, "ωB97M-V": 0.27}, "agreement": "The slab's 4 methods with dispersion agree on the sign, and span 0.14 eV, or 58% of r²SCAN+rVV10's value. RPBE, without dispersion, has the same sign as r²SCAN+rVV10.", "zero_point_term_to_add_eV": {"r²SCAN+rVV10": 0.06}}, {"quantity": "reaction energy before anything leaves", "definition": "The energy of the path's end less that of the reactants apart.", "eV": {"r²SCAN+rVV10": -0.3, "HSE06-D3(BJ)": -0.24, "rev-vdW-DF2": -0.09, "RPBE": 0.46, "ωB97M-V": -0.2}, "agreement": "The slab's 4 methods with dispersion agree on the sign, and span 0.21 eV, or 70% of r²SCAN+rVV10's value. RPBE, without dispersion, has the opposite sign to r²SCAN+rVV10.", "zero_point_term_to_add_eV": {"r²SCAN+rVV10": 0.12}}, {"quantity": "desorption energy of what leaves", "definition": "The energy of the products apart less that of the path's end. It includes the surface's relaxation afterwards, and no barrier to it was searched for.", "eV": {"r²SCAN+rVV10": 0.54, "HSE06-D3(BJ)": 0.37, "rev-vdW-DF2": 0.36, "RPBE": -0.03, "ωB97M-V": 0.47}, "agreement": "The slab's 4 methods with dispersion agree on the sign, and span 0.18 eV, or 33% of r²SCAN+rVV10's value.", "zero_point_term_to_add_eV": {"r²SCAN+rVV10": -0.07}}, {"quantity": "energy of the deepest bound state that a separate search found", "definition": "From the reactants apart. The potential proposed it, and DFT relaxed it. The way into it wasn't calculated. In it the exchange is done, and the molecule that is to leave is still adsorbed. It has the bonds Zr25–F143 2.17, Zr25–Br162 2.48, F143–H161 1.06 and F144–H161 1.25 Å.", "eV": {"r²SCAN+rVV10": -0.75, "HSE06-D3(BJ)": -0.67, "rev-vdW-DF2": -0.47, "RPBE": 0.27, "ωB97M-V": -0.59}, "agreement": "The slab's 4 methods with dispersion agree on the sign, and span 0.28 eV, or 37% of r²SCAN+rVV10's value. RPBE, without dispersion, has the opposite sign to r²SCAN+rVV10."}, {"quantity": "rise from that state", "definition": "The energy of the leaving gas and the surface after the step, less that state's. It is the leaving molecule's desorption (with any later settling of the surface), after the exchange, from the most strongly bound state that a separate search found. It matters only if the molecule reaches that state. The other values count from the path's own states.", "eV": {"r²SCAN+rVV10": 0.99, "HSE06-D3(BJ)": 0.81, "rev-vdW-DF2": 0.75, "RPBE": 0.16, "ωB97M-V": 0.87}, "agreement": "The slab's 4 methods with dispersion span 0.24 eV, or 24% of r²SCAN+rVV10's value."}], "rate_constants": {"about": "log₁₀ of rates in s⁻¹ over one saddle at one site, by harmonic transition-state theory. Each takes its method's energies, and r²SCAN+rVV10's quantum vibrations of the atoms that the zero-point terms cover, with those under 50 cm⁻¹ raised to that. The spread is that of the methods with dispersion. It isn't the whole error, since tunnelling, other paths, anharmonic motion and the other atoms' entropy are left out. None is given where a barrier is too low for the theory, or from a molecule that the method binds by under 3kT. They haven't been checked against measurements, and aren't rates of growth or etching.", "tables": [{"of": "From the gas over the saddle. It's for a free site and an ideal gas at 1 Torr, and holds while adsorbed molecules mostly desorb again. None is given where they would mostly fill the site. The products lie above this saddle, so the whole step can be far slower.", "rates": [{"celsius": 150, "log10_per_second": {"r²SCAN+rVV10": 2.7, "HSE06-D3(BJ)": 1.4, "rev-vdW-DF2": 1.1, "RPBE": -4.8, "ωB97M-V": 0.6}, "spread_in_decades": 2.1}, {"celsius": 250, "log10_per_second": {"r²SCAN+rVV10": 2.6, "HSE06-D3(BJ)": 1.5, "rev-vdW-DF2": 1.3, "RPBE": -3.5, "ωB97M-V": 0.8}, "spread_in_decades": 1.8}, {"celsius": 350, "log10_per_second": {"r²SCAN+rVV10": 2.5, "HSE06-D3(BJ)": 1.6, "rev-vdW-DF2": 1.4, "RPBE": -2.6, "ωB97M-V": 1.1}, "spread_in_decades": 1.4}]}, {"of": "From the adsorbed complex over the saddle. The molecule can desorb instead, so this doesn't rank gases by how readily they react. The products lie above this saddle, so the whole step can be far slower.", "rates": [{"celsius": 150, "log10_per_second": {"r²SCAN+rVV10": 6.3, "HSE06-D3(BJ)": 5.9, "rev-vdW-DF2": 6.9, "RPBE": null, "ωB97M-V": 4.9}, "spread_in_decades": 2.0}, {"celsius": 250, "log10_per_second": {"r²SCAN+rVV10": 7.5, "HSE06-D3(BJ)": 7.2, "rev-vdW-DF2": 8.0, "RPBE": null, "ωB97M-V": 6.4}, "spread_in_decades": 1.6}, {"celsius": 350, "log10_per_second": {"r²SCAN+rVV10": 8.3, "HSE06-D3(BJ)": 8.1, "rev-vdW-DF2": 8.7, "RPBE": null, "ωB97M-V": 7.4}, "spread_in_decades": 1.3}]}, {"of": "Backwards from the path's end over the saddle. The molecule can desorb instead, so this doesn't rank gases by how readily they react.", "rates": [{"celsius": 150, "log10_per_second": {"r²SCAN+rVV10": 11.0, "HSE06-D3(BJ)": 10.5, "rev-vdW-DF2": 12.0, "RPBE": null, "ωB97M-V": 10.1}, "spread_in_decades": 1.9}, {"celsius": 250, "log10_per_second": {"r²SCAN+rVV10": 11.3, "HSE06-D3(BJ)": 10.9, "rev-vdW-DF2": 12.1, "RPBE": null, "ωB97M-V": 10.6}, "spread_in_decades": 1.5}, {"celsius": 350, "log10_per_second": {"r²SCAN+rVV10": 11.5, "HSE06-D3(BJ)": 11.2, "rev-vdW-DF2": 12.2, "RPBE": null, "ωB97M-V": 10.9}, "spread_in_decades": 1.3}]}]}, "states": {"about": "All of these are r²SCAN+rVV10's, unless a key names another method. An atom's number is its place in the cell, and a bonded neighbour is any atom within about 1.3 times the sum of the covalent radii, which at a saddle can be a mere contact. Energies count from the surface before the step, with any arriving gas far away. An imaginary wavenumber is from DFT's curvature along a direction that the optimiser's model gave, so its size is a lower limit. Stiff vibrations are the harmonic ones above 1300 cm⁻¹, of the atoms around the reacting bonds alone. A slab's gap and edges are those of the whole thin slab at its k-points, surface states and underside included, so they aren't the material's own. Where a molecule has no bound empty level, its LUMO is a state of its box. The dipole is the whole cell's, and is positive where its positive end is on top.", "in_order": [{"state": "the surface before the step", "is": "a minimum", "lengths_Å": {"F143–Zr25": 1.88}, "bonded_neighbours_Å": {"Zr25": "F143 1.88, F133 2.02, F110 2.03, F119 2.04, F124 2.05, F116 2.12", "F143": "Zr25 1.88"}, "bader_charges_e": {"Zr25": 2.88, "F143": -0.65}, "gap_eV": {"r²SCAN+rVV10": 5.56, "HSE06-D3(BJ)": 7.06}, "band_edges_from_the_vacuum_eV": {"r²SCAN+rVV10": {"highest_filled": -10.82, "lowest_empty": -5.26}, "HSE06-D3(BJ)": {"highest_filled": -11.98, "lowest_empty": -4.92}}, "dipole_e_Å": 0.01}, {"state": "the arriving gas", "is": "a molecule of HBr", "lengths_Å": {"H161–Br162": 1.42}, "stiff_vibrations_per_cm": [2637], "bonded_neighbours_Å": {"H161": "Br162 1.42", "Br162": "H161 1.42"}, "bader_charges_e": {"H161": 0.13, "Br162": -0.13}, "homo_lumo_gap_eV": {"r²SCAN+rVV10": 6.8, "HSE06-D3(BJ)": 7.32}}, {"state": "the adsorbed complex", "is": "a minimum off the path, the lowest that was found with the gas whole, which may lie at another site", "energy_eV": -0.64, "lengths_Å": {"H161–Br162": 1.46, "Br162–Zr25": 2.98, "H161–F144": 1.65}, "stiff_vibrations_per_cm": [2158], "bonded_neighbours_Å": {"Zr25": "F143 1.88, F133 2.06, F119 2.06, F110 2.07, F124 2.08, F116 2.11, Br162 2.98", "F144": "Zr24 1.95", "H161": "Br162 1.46", "Br162": "H161 1.46, Zr25 2.98"}, "bader_charges_e": {"Zr25": 2.86, "F144": -0.7, "H161": 0.3, "Br162": -0.22, "sum over the atoms from the gas": 0.08}, "gap_eV": {"r²SCAN+rVV10": 4.24, "HSE06-D3(BJ)": 5.23}, "dipole_e_Å": 0.19}, {"state": "the path's start", "is": "a minimum", "energy_eV": -0.61, "lengths_Å": {"Br162–Zr25": 3.05, "H161–F143": 4.05, "H161–Br162": 1.44, "F143–Zr25": 1.88}}, {"state": "the saddle", "is": "a saddle", "energy_eV": -0.06, "lengths_Å": {"Br162–Zr25": 2.83, "H161–F143": 1.33, "H161–Br162": 1.57, "F143–Zr25": 2.05}, "angles_deg": {"H161–Br162–Zr25": 60, "F143–Zr25–Br162": 67, "Br162–H161–F143": 144, "Zr25–F143–H161": 90}, "imaginary_wavenumber_per_cm": 380, "stiff_vibrations_per_cm": [1425], "bonded_neighbours_Å": {"Zr25": "F110 2.03, F119 2.03, F133 2.04, F143 2.05, F124 2.07, F116 2.08, Br162 2.83", "F143": "Zr25 2.05", "H161": "Br162 1.57", "Br162": "H161 1.57, Zr25 2.83"}, "bader_charges_e": {"Zr25": 2.86, "F143": -0.7, "H161": 0.44, "Br162": -0.38}, "gap_eV": {"r²SCAN+rVV10": 3.84, "HSE06-D3(BJ)": 4.83}, "dipole_e_Å": 0.25}, {"state": "the path's end", "is": "a minimum", "energy_eV": -0.3, "lengths_Å": {"Br162–Zr25": 2.59, "H161–F143": 0.96, "H161–Br162": 2.16, "F143–Zr25": 2.34}, "stiff_vibrations_per_cm": [3271], "bonded_neighbours_Å": {"Zr25": "F119 2.02, F110 2.03, F133 2.04, F116 2.08, F124 2.08, F143 2.34, Br162 2.59", "F143": "H161 0.96, Zr25 2.34", "H161": "F143 0.96", "Br162": "Zr25 2.59"}, "bader_charges_e": {"Zr25": 2.8, "F143": -0.75, "H161": 0.73, "Br162": -0.55}, "gap_eV": {"r²SCAN+rVV10": 3.42, "HSE06-D3(BJ)": 4.36}, "dipole_e_Å": 0.14}, {"state": "the surface after the step", "is": "a minimum", "lengths_Å": {"Br162–Zr25": 2.47}, "bonded_neighbours_Å": {"Zr25": "F133 2.01, F110 2.03, F119 2.04, F124 2.05, F116 2.12, Br162 2.47", "Br162": "Zr25 2.47"}, "bader_charges_e": {"Zr25": 2.75, "Br162": -0.51}, "gap_eV": {"r²SCAN+rVV10": 3.44, "HSE06-D3(BJ)": 4.37}, "band_edges_from_the_vacuum_eV": {"r²SCAN+rVV10": {"highest_filled": -8.62, "lowest_empty": -5.18}, "HSE06-D3(BJ)": {"highest_filled": -9.2, "lowest_empty": -4.83}}, "dipole_e_Å": 0.08}, {"state": "the leaving gas", "is": "a molecule of HF", "lengths_Å": {"H161–F143": 0.92}, "stiff_vibrations_per_cm": [4093], "bonded_neighbours_Å": {"F143": "H161 0.92", "H161": "F143 0.92"}, "bader_charges_e": {"F143": -0.72, "H161": 0.72}, "homo_lumo_gap_eV": {"r²SCAN+rVV10": 9.74, "HSE06-D3(BJ)": 10.74}}]}, "structures": {"about": "Positions in Å of the reacting groups and the atoms that hold them, with the vacuum along +z. The minima and saddles are r²SCAN+rVV10's. The slab is periodic in its plane, so two bonded atoms may be printed a cell apart.", "the path's start": "Zr25 15.19 11.87 17.93; F110 17.05 11.02 18.21; F116 16.03 12.88 16.28; F119 13.28 11.65 17.19; F124 15.27 10.35 16.51; F133 14.33 13.71 18.22; F143 14.65 11.08 19.54; H161 18.17 13.09 19.61; Br162 16.90 13.76 19.61", "the saddle": "Zr25 15.16 11.80 17.91; F110 17.06 11.16 18.20; F116 16.00 12.86 16.33; F119 13.25 11.85 17.22; F124 15.24 10.46 16.33; F133 14.71 13.74 18.34; F143 14.51 10.05 18.76; H161 14.74 10.56 19.96; Br162 15.20 11.85 20.73", "the path's end": "Zr25 15.16 11.81 17.92; F110 17.05 11.11 18.19; F116 16.04 12.88 16.37; F119 13.24 11.74 17.32; F124 15.23 10.46 16.34; F133 14.65 13.76 18.26; F143 14.52 9.68 18.63; H161 14.56 9.87 19.57; Br162 14.99 11.77 20.51", "the deeper bound state": "Zr25 15.18 11.89 17.92; F110 17.06 11.05 18.16; F116 15.96 12.90 16.23; F119 13.28 11.58 17.13; F124 15.31 10.37 16.49; F133 14.10 13.69 18.05; F143 16.43 13.37 18.91; F144 15.74 15.56 18.88; H161 16.14 14.38 18.96; Br162 14.47 10.78 20.02"}, "notes_on_the_results": {"doubts": ["One of the potential's lowest adsorbed complexes reacted as DFT relaxed it, by this step or another, so there may be a way with no barrier."]}, "run_times": ["search for a molecule's low forms with the learned potential OrbMol-v2, 2 runs (2 atoms): 9 to 16 s each on 8 vCPUs (AMD EPYC).", "search for the step's paths with the learned potential PET-MAD and D3(BJ) (162 atoms): 6,770 s on 16 vCPUs (AMD EPYC).", "r²SCAN+rVV10 relaxation, with the learned potential PET-MAD choosing the steps, 13 runs (160 to 162 atoms): 53 to 309 s each on 16 vCPUs (AMD EPYC, Intel Xeon).", "r²SCAN+rVV10 single point, with a search for lower electronic states, 16 runs (160 to 162 atoms): 111 to 531 s each on 16 vCPUs (AMD EPYC, AMD EPYC 9755, Intel Xeon).", "r²SCAN+rVV10 relaxation of a molecule in the DFT code, with the learned potential PET-MAD choosing the steps, 3 runs (2 atoms): 12 to 20 s each on 8 vCPUs (AMD EPYC).", "r²SCAN+rVV10 single point of a molecule in the DFT code, with a search for lower electronic states, 5 runs (2 atoms): 13 to 36 s each on 8 vCPUs (AMD EPYC, AMD EPYC 9755).", "r²SCAN+rVV10 search for saddles and their ends in the DFT code, with the learned potential PET-MAD choosing the steps (162 atoms): 2,704 s on 16 vCPUs (Intel Xeon).", "rev-vdW-DF2 single point of a molecule in the DFT code, with a search for lower electronic states, 4 runs (2 atoms): 14 to 19 s each on 8 vCPUs (AMD EPYC).", "RPBE single point of a molecule in the DFT code, with a search for lower electronic states, 4 runs (2 atoms): 8 to 9 s each on 8 vCPUs (AMD EPYC).", "HSE06-D3(BJ) single point of a molecule in the DFT code, with a search for lower electronic states, 4 runs (2 atoms): 13 to 21 s each on 8 vCPUs (AMD EPYC).", "ωB97M-V single point of a molecule in the DFT code, with a search for lower electronic states, 4 runs (2 atoms): 32 to 66 s each on 8 vCPUs (AMD EPYC).", "rev-vdW-DF2 single point, with a search for lower electronic states, 4 runs (160 to 162 atoms): 52 to 147 s each on 16 vCPUs (AMD EPYC, Intel Xeon, Intel Xeon 6975P-C).", "RPBE single point, with a search for lower electronic states, 4 runs (160 to 162 atoms): 42 to 119 s each on 16 vCPUs (AMD EPYC, Intel Xeon).", "HSE06-D3(BJ) single point, with a search for lower electronic states, 2 runs (160 atoms): 771 to 789 s each on 16 vCPUs (AMD EPYC, AMD EPYC 9755).", "ωB97M-V single point, with a search for lower electronic states, 2 runs (160 atoms): 1,841 to 4,542 s each on 16 vCPUs (AMD EPYC, Intel Xeon).", "rev-vdW-DF2 single points on 4 structures in the DFT code, with a search for lower electronic states (162 atoms): 537 s on 16 vCPUs (Intel Xeon).", "RPBE single points on 4 structures in the DFT code, with a search for lower electronic states (162 atoms): 190 s on 16 vCPUs (AMD EPYC).", "HSE06-D3(BJ) single points on 4 structures in the DFT code, with a search for lower electronic states (162 atoms): 2,590 s on 16 vCPUs (Intel Xeon).", "ωB97M-V single points on 4 structures in the DFT code, with a search for lower electronic states (162 atoms): 10,362 s on 16 vCPUs (AMD EPYC).", "r²SCAN+rVV10 force constants by finite differences in the DFT code, 5 runs (160 to 162 atoms): 416 to 1,086 s each on 16 vCPUs (AMD EPYC, Intel Xeon).", "r²SCAN+rVV10 force constants by finite differences in the DFT code, 2 runs (2 atoms): 31 to 41 s each on 8 vCPUs (AMD EPYC).", "search for bound states with the learned potential PET-MAD and D3(BJ) (162 atoms): 506 s on 16 vCPUs (AMD EPYC).", "HSE06-D3(BJ) single point, with a search for lower electronic states (162 atoms): 21 s on one H100.", "ωB97M-V single point, with a search for lower electronic states (162 atoms): 58 s on one H100.", "HSE06-D3(BJ) single point, with a search for lower electronic states (160 atoms): 23 s on one H200.", "ωB97M-V single point, with a search for lower electronic states (160 atoms): 59 s on one H200.", "search for low forms with the learned potential PET-MAD and D3(BJ) (160 atoms): 1,900 s on 16 vCPUs (AMD EPYC).", "r²SCAN+rVV10 relaxation of a molecule in the DFT code, with the learned potential OrbMol-v2 choosing the steps, 2 runs (2 atoms): 12 to 13 s each on 16 vCPUs (AMD EPYC)."]}